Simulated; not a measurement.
{"formula": "NaTl2InBr6", "space_group": "R-3", "property": "orbital make-up of the electronic states", "method": {"name": "r²SCAN+rVV10, with Löwdin's projections of the states", "program": "our DFT code", "known_error": "In our tests on 61 crystals, our DFT code and VASP agreed within 0.05 eV on a centre and 1 point on a share nine times in ten, but another choice of orbitals often changes a share by 10 to 60% of itself, and typically moves a centre by 0.1 eV, or by 0.3 for an early metal's d and 0.7 for a metal's p."}, "notes": ["Our DFT code projects the states on free atoms' orbitals, made orthogonal by Löwdin's method, and our own script averages over energy, so counts and shares are approximate.", "A shell's centre is the mean energy of the middle 80% of its filled states, over all its element's atoms, and its marks are the means around their 10% and 90% points. Its count includes its share of the bonds, so a formally empty shell has one too.", "Energies are from the valence-band top, and states are counted down to −17 eV. A shell may have gaps between its marks, so its centre is a mean and needn't be a level. Weight in a distant band can pull a mark far out, and the centre too.", "The shares of the highest filled and the lowest empty state are means over any states that are degenerate with them. Those within 0.3 eV can differ, since a flatter band nearby can outweigh that state.", "The rest of the states lies in shells that aren't named, such as most elements' outer s, or in no orbital, as between the atoms. Most metals' empty p shells aren't projected on, so their neighbours' counts and shares take in part of that weight.", "These states are calculated without spin–orbit coupling, which would split Br 4p, In 5p and Tl 6p.", "The remaining notes are on the crystal's structure and ground state.", "Without spin–orbit coupling, the gap in r²SCAN+rVV10 of a halide of Tl or Pb is typically about 10% too narrow."], "values": {"filled_shells": {"Tl 6s": {"electrons_per_atom": 2.0, "centre_eV": -3.2, "lower_mark_eV": -4.1, "upper_mark_eV": -0.3}, "Tl 6p": {"electrons_per_atom": 0.7, "centre_eV": null, "lower_mark_eV": null, "upper_mark_eV": -0.9}, "In 5s": {"electrons_per_atom": 0.9, "centre_eV": -5.89, "lower_mark_eV": -14.0, "upper_mark_eV": -4.7}, "In 5p": {"electrons_per_atom": 1.5, "centre_eV": null, "lower_mark_eV": null, "upper_mark_eV": -2.4}, "Br 4p": {"electrons_per_atom": 5.4, "centre_eV": -1.4, "lower_mark_eV": -3.4, "upper_mark_eV": -0.4}}, "shares_within_0.3_eV_of_the_valence_band_top_percent": {"Br 4p": 82, "Tl 6s": 16, "Tl 6p": 1, "the rest": 1}, "shares_within_0.3_eV_of_the_conduction_band_bottom_percent": {"In 5s": 45, "Br 4p": 34, "Tl 6p": 1, "Tl 6s": 1, "the rest": 18}, "shares_of_the_highest_filled_state_percent": {"Br 4p": 78, "Tl 6s": 19, "Tl 6p": 1, "the rest": 1}, "shares_of_the_lowest_empty_state_percent": {"In 5s": 44, "Br 4p": 33, "Tl 6s": 2, "the rest": 22}}, "structure": {"cell": {"a": 7.831, "c": 17.81}, "sites": [["Na", "3a", 0, 0, 0], ["Tl", "6c", 0, 0, 0.2585], ["In", "3b", 0, 0, 0.5], ["Br", "18f", 0.0229, 0.4322, 0.2524]], "relaxed_in": "r²SCAN+rVV10", "starting_structure": "a calculated one from the Alexandria database"}, "ground_state": {"method": "r²SCAN+rVV10", "program": "our DFT code", "energy_above_hull_meV_per_atom": 23, "magnetic_order": "none"}, "notes_on_the_results": {"notes": ["Part of Tl 6p lies far down, among the s bands, which pull its lower mark down to −13.9 eV, and can pull its centre too, which comes out at −3.32 eV, so neither is given as a value.", "Part of In 5p lies far down, among the s bands, which pull its lower mark down to −13.8 eV, and can pull its centre too, which comes out at −6.50 eV, so neither is given as a value.", "The remaining notes are on the crystal's structure and ground state.", "The crystal's relaxation began in space group R3 with 10 atoms in the primitive cell, and ended within 0.03 Å of the higher symmetry of space group R-3."]}, "run_times": {"this_property": ["Our DFT code, r²SCAN+rVV10 single point with density of states (10 atoms, 4×4×4 k-mesh, 9×9×9 k-mesh for the density of states): 40 s on 16 vCPUs (Intel Xeon)."]}}